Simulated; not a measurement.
{"formula": "La2ScGe2", "space_group": "P4/mbm", "property": "magnetic ordering temperature, exchange couplings and magnons", "method": {"name": "r²SCAN linear response, with a classical Monte Carlo", "program": "The DFT code and UppASD 6.0.2"}, "notes": ["The spins are turned slightly, with all the electrons free to relax, and the energy is mapped on E = −Σ J e·e over pairs of unit vectors, so a positive J favours parallel spins.", "The Curie–Weiss temperature is much rougher than an ordering temperature, and can have the wrong sign where couplings compete.", "A coupling's neighbours are the number of such pairs that an atom of its first site has, on average."], "caution": "Some of these results are doubtful; see the notes after them.", "structure": {"cell": {"a": 7.587, "c": 4.561}, "sites": [["La", "4g", 0.1754, 0.6754, 0], ["Sc", "2b", 0, 0, 0.5], ["Ge", "4h", 0.3756, 0.8756, 0.5]], "relaxed_in": "r²SCAN", "starting_structure": "a calculated one from the Alexandria database"}, "values": {"curie_temperature_K": 46, "mean_field_temperature_K": 56, "curie_weiss_temperature_K": 56, "model_keeps_the_order": true, "magnon_bandwidth_meV": 79, "mean_spins_with_what_they_induce_μB": {"Sc": 0.58}, "chief_couplings": [{"pair": "Sc–Sc", "distance_Å": 4.56, "neighbours": 2, "J_meV": 0.6}, {"pair": "Sc–Sc", "distance_Å": 5.36, "neighbours": 4, "J_meV": 1.0}, {"pair": "Sc–Sc", "distance_Å": 7.04, "neighbours": 8, "J_meV": 0.34}, {"pair": "Sc–Sc", "distance_Å": 7.59, "neighbours": 4, "J_meV": 1.37}, {"pair": "Sc–Sc", "distance_Å": 8.85, "neighbours": 8, "J_meV": 0.31}, {"pair": "Sc–Sc", "distance_Å": 11.66, "neighbours": 8, "J_meV": -0.07}, {"pair": "Sc–Sc", "distance_Å": 15.17, "neighbours": 4, "J_meV": -0.12}]}, "ground_state": {"method": "r²SCAN", "program": "dft", "energy_above_hull_meV_per_atom": 61, "magnetic_order": "ferromagnetic"}, "notes_on_the_results": {"notes": ["No d or f shell in it has a moment of over 0.25 μB, so the model takes the atoms with the largest moments for its spins. Such moments needn't act as rigid spins, so its temperatures may be far off.", "In this calculation it is a metal. The moment on La (0.11 μB) counts as induced, and not as a spin. Induced moments are by Hirshfeld's partitioning.", "All of one atom's couplings add up to: Sc +14.5 meV. The model fades them out between 12 and 24 Å, and each sum is of the faded ones, though the chief couplings are given whole.", "In the model this order is stable against every small turn, so no spiral, canting or other order lies lower.", "Moments this small change their size as they turn, which the model leaves out, so the temperatures may be wrong by a factor of two or more.", "The magnons are from linear spin-wave theory without anisotropy, and the stiffness D of ħω = Dq² is 271 meV Å², the geometric mean of three principal values that run from 200 to 310. That is an exchange stiffness A of 0.48 pJ/m. But the long waves depend too much on distant couplings for that to be given as a value. The higher magnons would be broadened by the electrons' spin flips. The model holds these small moments at a fixed size, so its magnons may be far off.", "The response is on a k-mesh of 432 points, with a smearing of 0.1 eV.", "A metal's distant couplings converge slowly. In our test on 142 metals of up to 16 atoms, by the force theorem, a k-mesh 1.5 times as fine, with the couplings faded out by 36 Å, changed the mean-field temperature by a median 1%. It changed those stiffnesses and magnon speeds that we would give as values by a median 3%, and one in ten by over 14%, and it reversed the order's stability against small turns in 9 of the metals.", "The remaining notes are on the crystal's structure and ground state.", "DFT often gives a metal weak moments that the real one lacks, so this one's may not be real."]}, "run_times": {"this_property": ["r²SCAN single point (10 atoms, 54 k-points, spin-polarised, light settings): 24 s on 4 vCPUs (Intel Xeon).", "r²SCAN single point with exchange couplings (10 atoms, 432 k-points, spin-polarised): 3.6 min on 16 vCPUs (Intel Xeon).", "UppASD, classical Heisenberg Monte Carlo temperature scan with the model's ground state and spin waves (2 spins and 454 couplings per cell, supercells of some thousands of spins): 3.8 min on 2 vCPUs (AMD EPYC).", "Together these used 68 vCPU-minutes."]}}